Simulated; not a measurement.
{"formula": "Ag3SbO4", "space_group": "P4_122", "property": "infrared spectrum", "method": {"name": "r²SCAN, from the harmonic vibrations at Γ and the Born charges", "program": "dft", "known_error": "In our tests of r²SCAN on 200 measured infrared and Raman lines of 41 crystals, half of the frequencies were within 1.6% and nine in ten within 7%, soft ones worst, but no intensity was compared with a measurement."}, "notes": ["By symmetry, the optical modes are 10A1 + 10B1 + 14B2, seen in Raman spectra alone; 13A2, seen in infrared spectra alone; and 23E, seen in both Raman and infrared spectra.", "Only a few kinds of bond are examined in naming a mode's motion, so it may also stretch others.", "The lines are at their harmonic, transverse frequencies, and a negative one is imaginary. Stability away from Γ wasn't calculated. Intensities are areas, averaged over directions and for a mole of the formula as it's written. A relative one has the largest as 100, and is null where symmetry forbids the line. Brackets give the direction of the field that is absorbed. Only the main shares of the kinetic energy are given.", "The values leave out spin–orbit coupling.", "The remaining notes are on the crystal's structure and ground state.", "r²SCAN puts Cu's and Ag's filled d levels too high, so such a compound's gap is typically 0.8 to 1.5 eV too narrow, and can close."], "caution": "Some of these results are doubtful; see the notes after them.", "structure": {"cell": {"a": 7.15, "c": 8.735}, "sites": [["Ag", "4a", 0, 0.1804, 0], ["Ag", "4a", 0, 0.7374, 0], ["Ag", "4b", 0.5, 0.7992, 0], ["Sb", "4b", 0.5, 0.2791, 0], ["O", "8d", 0.0866, 0.3047, 0.7337], ["O", "8d", 0.3042, 0.4842, 0.9799]], "relaxed_in": "r²SCAN", "starting_structure": "a calculated one from the Materials Project"}, "values": {"infrared_active_lines": 36, "strongest_line_cm-1": null}, "ground_state": {"method": "r²SCAN", "program": "dft", "energy_above_hull_meV_per_atom": 6, "magnetic_order": "none"}, "notes_on_the_results": {"notes": ["In r²SCAN the gap is only 0.25 eV, under the 0.3 eV that we ask of an infrared spectrum. So the spectrum's numbers are only as calculated, and the instability is unsure too. None but the number of lines counts as a value.", "The Born charges, as means over directions and each element's atoms, are 1.25 for Ag, 4.71 for Sb and −2.12 for O. A line's dipole needn't follow from the mean Born charges, since their principal values run from 0.63 to 1.77 for Ag and from −2.80 to −1.58 for O.", "An imaginary frequency means that in r²SCAN the crystal would distort along that vibration. Moving the atoms along the vibration at 23i cm⁻¹ would lower the space group to P4_1."]}, "run_times": {"this_property": ["r²SCAN DFPT Γ-point phonons, permittivity and Born charges with their ground state (32 atoms, 96 k-points, further k-points of its own for the field's response): 9.0 min on 16 vCPUs (AMD EPYC).", "r²SCAN DFPT Γ-point phonons with their ground state (32 atoms, 360 k-points): 19 min on 16 vCPUs (AMD EPYC).", "Together these used 7.5 vCPU-hours."]}}